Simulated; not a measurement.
{"formula": "La2Zn4In3Al", "space_group": "P-4m2", "property": "orbital make-up of the electronic states", "method": {"name": "r²SCAN, with Löwdin's projections of the states", "program": "our DFT code", "known_error": "In our tests on 61 crystals, our DFT code and VASP agreed within 0.05 eV on a centre and 1 point on a share nine times in ten, but another choice of orbitals often changes a share by 10 to 60% of itself, and typically moves a centre by 0.1 eV, or by 0.3 for an early metal's d and 0.7 for a metal's p."}, "notes": ["Our DFT code projects the states on free atoms' orbitals, made orthogonal by Löwdin's method, and our own script averages over energy, so counts and shares are approximate.", "A shell's centre is the mean energy of the middle 80% of its filled states, over all its element's atoms, and its marks are the means around their 10% and 90% points. Its count includes its share of the bonds, so a formally empty shell has one too.", "In our tests against measurement (in arXiv:1505.05245 and arXiv:2007.11150), r²SCAN put the d states of Zn and Cd 1.6 to 3.2 eV too high.", "Energies are from the Fermi level, and states are counted down to −12 eV, or −17 for La 5d, Zn 3d, In 5s, In 5p and Al 3p. A shell may have gaps between its marks, so its centre is a mean and needn't be a level. Weight in a distant band can pull a mark far out, and the centre too.", "Densities of states are of both spins, and are converged to about 5%, except beside narrow peaks and in dips. Those at the Fermi level are averaged over about 0.1 eV, so beside a steep edge they take in its tail.", "The rest of the states lies in shells that aren't named, such as most elements' outer s, or in no orbital, as between the atoms. Most metals' empty p shells aren't projected on, so their neighbours' counts and shares take in part of that weight.", "The d shell of La is wide enough to take in part of the neighbours' states, so its weight in the filled states and at the Fermi level can be too high.", "The f shell of La is empty in the free atom, so its count is mixed in from other states, and its weight in the filled states and at the Fermi level depends much on the projection.", "These states are calculated without spin–orbit coupling, which would split In 5p."], "structure": {"cell": {"a": 4.442, "c": 11.213}, "sites": [["La", "2g", 0, 0.5, 0.2514], ["Zn", "1a", 0, 0, 0], ["Zn", "1b", 0.5, 0.5, 0], ["Zn", "2g", 0, 0.5, 0.6337], ["In", "1c", 0.5, 0.5, 0.5], ["In", "2g", 0, 0.5, 0.8657], ["Al", "1d", 0, 0, 0.5]], "relaxed_in": "r²SCAN", "starting_structure": "a calculated one from the Alexandria database"}, "values": {"filled_shells": {"La 5d": {"electrons_per_atom": 2.4, "centre_eV": -2.01, "lower_mark_eV": -6.2, "upper_mark_eV": -0.3}, "La 4f": {"electrons_per_atom": 0.1, "centre_eV": -1.39, "lower_mark_eV": -4.4, "upper_mark_eV": -0.2}, "Zn 3d": {"electrons_per_atom": 9.9, "centre_eV": -7.56, "lower_mark_eV": -7.8, "upper_mark_eV": -7.3}, "In 5s": {"electrons_per_atom": 1.3, "centre_eV": -5.97, "lower_mark_eV": -8.5, "upper_mark_eV": -2.4}, "In 5p": {"electrons_per_atom": 2.8, "centre_eV": -2.53, "lower_mark_eV": -6.5, "upper_mark_eV": -0.6}, "Al 3p": {"electrons_per_atom": 2.5, "centre_eV": -2.88, "lower_mark_eV": -7.3, "upper_mark_eV": -0.7}}, "states_at_the_fermi_level_per_eV_per_atom": 0.31, "mean_states_per_eV_per_atom_in_ranges_from_the_fermi_level": {"−1.5 to 0 eV": 0.51, "−0.3 to 0 eV": 0.35, "0 to 0.3 eV": 0.25, "0 to 1.5 eV": 0.38}, "shares_at_the_fermi_level_percent": {"La 5d": 40, "In 5p": 31, "Al 3p": 8, "La 4f": 5, "In 5s": 2, "Zn 3d": 1, "the rest": 12}, "states_at_the_fermi_level_per_eV_per_atom_of_its_element": {"La 5d": 0.62, "La 4f": 0.083, "Zn 3d": 0.01, "In 5s": 0.024, "In 5p": 0.32, "Al 3p": 0.24}}, "ground_state": {"method": "r²SCAN", "program": "our DFT code", "energy_above_hull_meV_per_atom": 44, "magnetic_order": "none"}, "notes_on_the_results": {"notes": ["Within 1.5 eV of the Fermi level the density of states, per eV and atom and averaged over about 0.1 eV, is highest (0.82) at the upper end of that range. Within 1.5 eV of the Fermi level it is lowest (0.15) at +0.75 eV."]}, "run_times": {"this_property": ["Our DFT code, r²SCAN single point with density of states (10 atoms, 256 k-points, 1,350-point k-mesh for the density of states): 32 s on 16 vCPUs (AMD EPYC)."]}}